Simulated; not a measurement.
{"formula": "SrAu2P", "space_group": "I-4m2", "property": "orbital make-up of the electronic states", "method": {"name": "r²SCAN, with Löwdin's projections of the states", "program": "our DFT code", "known_error": "In our tests on 61 crystals, our DFT code and VASP agreed within 0.05 eV on a centre and 1 point on a share nine times in ten, but another choice of orbitals often changes a share by 10 to 60% of itself, and typically moves a centre by 0.1 eV, or by 0.3 for an early metal's d and 0.7 for a metal's p."}, "notes": ["Our DFT code projects the states on free atoms' orbitals, made orthogonal by Löwdin's method, and our own script averages over energy, so counts and shares are approximate.", "A shell's centre is the mean energy of the middle 80% of its filled states, over all its element's atoms, and its marks are the means around their 10% and 90% points. Its count includes its share of the bonds, so a formally empty shell has one too.", "Energies are from the Fermi level, and states are counted down to −12 eV, or −17 for P 3p. A shell may have gaps between its marks, so its centre is a mean and needn't be a level. Weight in a distant band can pull a mark far out, and the centre too.", "Densities of states are of both spins, and are converged to about 5%, except beside narrow peaks and in dips. Those at the Fermi level are averaged over about 0.1 eV, so beside a steep edge they take in its tail.", "The rest of the states lies in shells that aren't named, such as most elements' outer s, or in no orbital, as between the atoms. Most metals' empty p shells aren't projected on, so their neighbours' counts and shares take in part of that weight.", "The empty d shell of Sr is projected on for the shares, and not for the counts.", "The d shell of Sr is wide enough to take in part of the neighbours' states, so its weight at the Fermi level can be too high.", "These states are calculated without spin–orbit coupling, which would split Au 5d."], "values": {"filled_shells": {"Au 5d": {"electrons_per_atom": 9.6, "centre_eV": -4.92, "lower_mark_eV": -6.5, "upper_mark_eV": -3.4}, "P 3p": {"electrons_per_atom": 4.2, "centre_eV": -4.22, "lower_mark_eV": -7.1, "upper_mark_eV": -1.0}}, "states_at_the_fermi_level_per_eV_per_atom": 0.52, "mean_states_per_eV_per_atom_in_ranges_from_the_fermi_level": {"−1.5 to 0 eV": 0.3, "−0.3 to 0 eV": 0.45, "0 to 0.3 eV": 0.41, "0 to 1.5 eV": 0.28}, "shares_at_the_fermi_level_percent": {"Sr 4d": 26, "P 3p": 24, "Au 5d": 12, "the rest": 39}, "states_at_the_fermi_level_per_eV_per_atom_of_its_element": {"Sr 4d": 0.54, "Au 5d": 0.12, "P 3p": 0.49}}, "structure": {"cell": {"a": 4.38, "c": 9.604}, "sites": [["Sr", "2a", 0, 0, 0], ["Au", "4e", 0, 0, 0.3533], ["P", "2c", 0, 0.5, 0.25]], "relaxed_in": "r²SCAN", "starting_structure": "a calculated one from the Alexandria database"}, "ground_state": {"method": "r²SCAN", "program": "our DFT code", "energy_above_hull_meV_per_atom": 45, "magnetic_order": "none"}, "notes_on_the_results": {"notes": ["Within 1.5 eV of the Fermi level the density of states, per eV and atom and averaged over about 0.1 eV, is highest (0.52) at −0.05 eV. It stays above half of that from −0.42 to +0.53 eV. Within 1.5 eV of the Fermi level it is lowest (0.20) at −0.60 eV."]}, "run_times": {"this_property": ["Our DFT code, r²SCAN single point with density of states, 2 runs (4 atoms, 9×9×9 k-mesh, 17×17×17 k-mesh for the density of states): 38 to 44 s each on 4 vCPUs (AMD EPYC).", "Of these, the runs added for the analysis of the shells (methods run: r²SCAN) used 2.5 vCPU-minutes.", "Of these, the runs added for the analysis of the Fermi level (methods run: r²SCAN) used 2.9 vCPU-minutes.", "A calculation may also rest on runs that weren't added for it."]}}